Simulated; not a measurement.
{"formula": "HfGa3", "space_group": "Pm-3m", "property": "relaxed structure and formation energy", "method": {"name": "r²SCAN", "program": "dft", "known_error": "On alloys and other crystals with few anions or none in our tests, it missed measured formation enthalpies by 0.05 eV per atom and volumes by 1.5% on average. Its competing phases and elements may have used any of our builds. Put on one zero, their energies agreed within 0.13 meV per atom in nine of ten, but about one magnetic run in fifty ended in another state."}, "notes": ["A learned potential took the relaxation's first steps, and DFT finished it. No distortion of lower symmetry was looked for, except any that an order of spins or orbitals brings, so the crystal may be unstable against one.", "The values with spin–orbit coupling rest on a further run, with no atom moved. All the others leave it out.", "The hull is built from a list of measured and predicted phases of these elements, in the same method. Most of those were relaxed by a learned potential and then loosely by DFT, which in a few left the potential's cell as it was.", "In our tests the cohesive energies of 22 transition metals missed by 0.4 eV per atom on average, and a compound carries its elements' errors in proportion.", "The states at the Fermi level are averaged over about 0.1 eV.", "The formation energy is relative to hcp Hf and α-Ga."], "values": {"formation_energy_eV_per_atom": -0.369, "energy_above_hull_meV_per_atom": 43, "cohesive_energy_eV_per_atom": 4.09, "band_gap_eV": 0.0, "states_at_fermi_level_per_eV_per_atom": 0.33, "unenhanced_sommerfeld_coefficient_mJ_per_K2_per_mol_of_atoms": 0.78, "density_g_per_cm3": 9.58, "volume_Å3_per_atom": 16.79, "magnetic_order": "none", "formation_energy_with_spin_orbit_eV_per_atom": -0.367, "band_gap_with_spin_orbit_eV": 0.0, "states_at_fermi_level_with_spin_orbit_per_eV_per_atom": 0.33, "dimensions_of_bonding": 3, "is_polar": false, "nearest_neighbours_Å": {"Hf–Ga": 2.87}, "neighbours": {"Hf": "12 Ga at 2.87 Å [cuboctahedron]", "Ga": "4 Hf at 2.87 Å and 8 Ga at 2.87 Å [cuboctahedron]"}, "lowest_mixture_of_other_formulas": [{"formula": "HfGa2", "space_group": "I4_1/amd", "share_of_atoms": 0.75, "formation_energy_eV_per_atom": -0.501, "structure_is_from": "the Materials Project"}, {"formula": "Ga", "share_of_atoms": 0.25}], "energy_above_that_mixture_meV_per_atom": 6}, "measured": ["Measured on HfGa3 (I4/mmm): formation enthalpy -169 kJ/mol, or -0.439 eV per atom (give or take 0.028, by direct synthesis calorimetry).", "Measured on HfGa3 (I4/mmm): formation enthalpy -169.6 kJ/mol (298 K, direct synthesis calorimetry).", "Measured on HfGa3 (I4/mmm): volume 17.01 Å³/atom (diffraction)."], "structure": {"cell": {"a": 4.065}, "sites": [["Hf", "1a", 0, 0, 0], ["Ga", "3c", 0, 0.5, 0.5]], "relaxed_in": "r²SCAN", "before_relaxation": {"source": "a calculated one from the Alexandria database", "space_group": "Pm-3m", "cell": {"a": 4.102}, "sites": [["Hf", "1a", 0, 0, 0], ["Ga", "3c", 0, 0.5, 0.5]]}}, "notes_on_the_results": {"notes": ["The crystal lies 43 meV per atom above another structure of this formula, a measured one (COD 1522705) in space group I4/mmm. That structure has a formation energy of −0.412 eV per atom and 16.8 Å³ per atom, and is listed with 4 atoms in its primitive cell. On its own mesh of k-points, that structure's gap is zero in r²SCAN.", "No lower state came from starting with parallel or opposed spins."]}, "run_times": {"relaxation_and_ground_state": ["The learned potential PET-MAD, first guess at the structure, which DFT may not use (4 atoms): 14 s on 4 vCPUs (AMD EPYC).", "r²SCAN single point, 8 runs: from 3 s (4 atoms, 128 k-points, spin-polarised) to 13 s (8 atoms, 250 k-points, spin-polarised, light settings) on 4 vCPUs (Intel Xeon), summing to 57 s.", "r²SCAN relaxation, 2 runs (4 atoms, 4 steps): 9 s (9×9×9 k-mesh) and 18 s (3,456 k-points) on 4 vCPUs (Intel Xeon).", "r²SCAN single point with band energies (4 atoms, 686 k-points, bands at 140 k-points): 9 s on 4 vCPUs (Intel Xeon).", "r²SCAN single point with density of states (4 atoms, 2,048 k-points): 9 s on 4 vCPUs (Intel Xeon).", "r²SCAN+SOC single point with density of states (4 atoms, 2,048 k-points): 8 s on 16 vCPUs (Intel Xeon).", "Together these used 9.9 vCPU-minutes."]}}